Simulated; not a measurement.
{"formula": "I", "space_group": "Immm", "property": "relaxed structure and formation energy", "method": {"name": "r²SCAN+rVV10", "program": "our DFT code", "known_error": "On crystals of molecules or chains in our tests, it missed measured formation enthalpies by 0.07 eV per atom and volumes by 3% on average. Its competing phases and elements may have used any of our builds. Put on one zero, their energies agreed within 0.13 meV per atom in nine of ten, but about one magnetic run in fifty ended in another state."}, "notes": ["The values with spin–orbit coupling rest on a further run, with no atom moved. All the others leave it out. In our tests on six compounds, our DFT code and VASP differed by 0.01 eV per atom on average in the coupling's effect on the formation energy.", "The hull is built from a list of measured and predicted phases of these elements, in the same method. Most of those were relaxed by a learned potential and then loosely by DFT, which in a few left the potential's cell as it was.", "The states at the Fermi level are averaged over about 0.1 eV."], "structure": {"cell": {"a": 2.941, "b": 3.754, "c": 7.285}, "sites": [["I", "2a", 0, 0, 0]], "relaxed_in": "r²SCAN+rVV10", "before_relaxation": {"source": "a calculated one from the Materials Project", "space_group": "Immm", "cell": {"a": 2.88, "b": 4.197, "c": 7.413}, "sites": [["I", "2a", 0, 0, 0]]}}, "values": {"formation_energy_eV_per_atom": 0.088, "cohesive_energy_eV_per_atom": 1.37, "band_gap_eV": 0.0, "states_at_fermi_level_per_eV_per_atom": 0.47, "unenhanced_sommerfeld_coefficient_mJ_per_K2_per_mol_of_atoms": 1.11, "density_g_per_cm3": 5.24, "volume_Å3_per_atom": 40.22, "magnetic_order": "none", "formation_energy_with_spin_orbit_eV_per_atom": 0.067, "band_gap_with_spin_orbit_eV": 0.0, "states_at_fermi_level_with_spin_orbit_per_eV_per_atom": 0.53, "dimensions_of_bonding": 1, "is_polar": false, "nearest_neighbours_Å": {"I–I": 2.94}, "neighbours": {"I": "2 I at 2.94 Å (180° apart)"}}, "measured": ["Measured on I2 (orthorhombic): band gap 1.3 eV (approximate value).", "Measured on I (Cmce): band gap 1.3 eV.", "Measured on I (Cmce): cohesive energy 1.107 eV per atom (enthalpy of atomization).", "Measured on I (orthorhombic, Cmce): cohesive energy 1.11 eV per atom.", "Measured on I (orthorhombic, Cmce): density 4.94 g/cm³ (293 K).", "Measured on I (I2 molecular solid, Cmce): density 4.93 g/cm³ (298 K).", "Measured on I (Cmce): volume 42.63 Å³/atom (diffraction).", "Measured on I (Cmce): volume 41.15 Å³/atom (100 K, diffraction)."], "notes_on_the_results": {"notes": ["DFT reaches this structure both by itself and after a learned potential has taken the relaxation's first steps. No distortion of lower symmetry was looked for, except any that an order of spins or orbitals brings, so the crystal may be unstable against one.", "The strongest bonds, judged by their lengths, form chains, and the shortest contact between those is I–I at 3.75 Å.", "The formation energy is relative to solid I₂.", "Another structure of this formula, in space group Cmce, made of separate I₂ molecules, lies 87 meV per atom below the crystal. That structure has a formation energy of 0.002 eV per atom and 41.1 Å³ per atom, and is listed with 4 atoms in its primitive cell. On its own mesh of k-points, that structure's gap is 1.2 eV in r²SCAN+rVV10.", "No moments survive from a start with parallel spins."]}, "run_times": {"relaxation_and_ground_state": ["Our DFT code, r²SCAN+rVV10 single point, 2 runs (1 atom, spin-polarised): 5 s (240 k-points) and 5 s (192 k-points) on 4 vCPUs (AMD EPYC).", "Our DFT code, r²SCAN+rVV10 relaxation, 6 runs (1 atom): from 7 s (864 k-points, 7 steps) to 13 s (2,352 k-points, 7 steps) on 4 vCPUs (AMD EPYC), summing to 53 s.", "Our DFT code, r²SCAN+rVV10 relaxation, 2 runs (1 atom, 5,488 k-points): 9 s (4 steps) and 9 s (5 steps) on 16 vCPUs (AMD EPYC).", "Our DFT code, r²SCAN+rVV10 single point with band energies (1 atom, 1,176 k-points, bands at 813 k-points): 9 s on 4 vCPUs (AMD EPYC).", "Our DFT code, r²SCAN+rVV10 single point with density of states (1 atom, 3,456 k-points): 11 s on 4 vCPUs (AMD EPYC).", "Our DFT code, r²SCAN+rVV10+SOC single point with density of states (1 atom, 3,456 k-points): 12 s on 16 vCPUs (AMD EPYC).", "Together these used 14 vCPU-minutes."]}}